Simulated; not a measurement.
{"formula": "Ti6AlGe", "space_group": "P-6m2", "property": "optical response and colour of a metal", "method": {"name": "r²SCAN", "program": "dft", "known_error": "In our tests on 21 metals, its reflectance near 633 nm missed the measured one by 4 percentage points in the median, but by 19 to 28 in copper, TiN and AuAl₂, and in an earlier test by 38 in VN."}, "notes": ["The spectrum is that of independent particles, without local fields or spin–orbit coupling. The free electrons' damping isn't calculated, but taken as 0.1 eV. The transitions between bands are smeared by 0.1 eV, and their lifetimes, which would smooth peaks and dips, are left out.", "A reflectance is a flat surface's at normal incidence, and the colour is that of its mirror reflection in daylight. They and ε are means over polarisations. The film is free-standing and has that mean ε, and the sunlight is AM1.5G. The sphere is far smaller than the wavelength, and a value for a range is a mean over photon energy. The dip is the lowest clear local minimum from 390 to 750 nm, and its place is only rough.", "The lowest plasmon is taken as the first energy at which ε₁ rises through zero with an ε₂ under 2, or under 5 if that zero is sharp. The strongest peak of energy loss can lie far higher. Over 8 eV ε₁ often grazes zero, so the plasmon can be many eV wide, and another zero could have counted. Its energy hasn't been tested against measurement."], "values": {"unscreened_plasma_energy_of_free_electrons_eV": 2.45, "least_unscreened_plasma_energy_over_polarisations_eV": 2.14, "polarisation_of_plasmon_and_onset": "along c", "lowest_plasmon_eV": 16.89, "interband_onset_eV": null, "reflectance_percent": {"450 nm": 53, "550 nm": 58, "633 nm": 55, "650 nm": 54}, "permittivity_at_633_nm": {"ε1": 4.7, "ε2": 25}, "dip_in_reflectance": {"wavelength_nm": 670, "reflectance_percent": 53}, "interband_ε2": {"0.5 eV": 81, "0.75 eV": 58, "1 eV": 42, "1.25 eV": 31, "1.5 eV": 24, "2 eV": 26, "3 eV": 14, "5 eV": 8.0}, "colour_CIELAB": {"L*": 80, "a*": -1, "b*": 4, "C*": 4}, "sunlight_absorbed_by_an_opaque_piece_percent": 42, "daylight_through_a_10_nm_film_percent": 19, "width_of_hyperbolic_range_eV": 0.0, "absorption_of_a_small_sphere_in_water_um2_per_um3": {"400 to 700 nm": 14, "700 to 1350 nm": 4.9}, "mean_interband_ε2_from_800_to_2500_nm": 45}, "structure": {"cell": {"a": 5.707, "c": 4.605}, "sites": [["Ti", "3j", 0.4954, 0.5046, 0], ["Ti", "3k", 0.8365, 0.1635, 0.5], ["Al", "1a", 0, 0, 0], ["Ge", "1d", "1/3", "2/3", 0.5]], "relaxed_in": "r²SCAN", "starting_structure": "a calculated one from the Alexandria database"}, "ground_state": {"method": "r²SCAN", "program": "dft", "energy_above_hull_meV_per_atom": 34, "magnetic_order": "none"}, "notes_on_the_results": {"notes": ["The free electrons' plasma energy is 2.45 eV (2.1 across c and 3.0 along c). The plasmon is given for light polarised along c, where the crystal conducts best. That polarisation's ε₁ first rises through zero at 0.88 eV, but with an ε₂ of 45 that is too damped to count as a plasmon. The lowest zero that is sharp, or has little loss, is the plasmon at 16.89 eV.", "For light polarised along c, the ε₂ of the transitions between bands is already over 1 at 0.3 eV, the lowest energy that is looked at, so no onset is given. A clear window, in which it stays under 1 just above the plasmon, is looked for only where the plasmon lies under 5 eV.", "The absorption of a small sphere of it in water has no strong, clear peak between 0.5 and 5 eV, but rises to 59 μm² per μm³ by 5 eV. The sphere's plasmon needs ε₁ near −3.5 and a small ε₂.", "From 5.14 eV to 5.72 eV, ε₁ is negative for one polarisation and positive for another, and that is the widest of several such stretches. But to count as hyperbolic it has to be larger in size than ε₂ in both, and no such range is 0.05 eV wide. Within that stretch it comes nearest at 5.60 eV, where ε is 0.97 + 8.9i across c and −1.2 + 7.7i along c."]}, "run_times": {"this_property": ["r²SCAN single point with independent-particle optics (8 atoms, 640 k-points, 115 bands, k·p interpolation between the k-points): 79 s on 4 vCPUs (AMD EPYC)."]}}